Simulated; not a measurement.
{"formula": "Bi3InSn2Se8", "space_group": "C2/m", "property": "quasiparticle band gap", "method": {"name": "G₀W₀ from r²SCAN, without phonons or spin–orbit coupling", "program": "dft", "known_error": "In our tests on nine simple compounds of Tl, Pb or Bi, G₀W₀ from r²SCAN was 0.7 eV too wide on average without spin–orbit coupling."}, "notes": ["Spin–orbit coupling on Bi, In and Sn can narrow the gap by tenths of an eV or more where their p or d states form a band edge, above all a degenerate one.", "The DFT code gives the quasiparticle levels, and our own scripts extrapolate them in plane waves and k-points and interpolate them onto a denser mesh of k-points.", "Coordinates of k are in the reciprocal axes of the conventional cell."], "structure": {"cell": {"a": 13.636, "b": 4.123, "c": 15.429, "beta": 114.09}, "sites": [["Bi", "2a", 0, 0, 0], ["Bi", "4i", 0.3495, 0, 0.1396], ["In", "2d", 0, 0.5, 0.5], ["Sn", "4i", 0.2819, 0, 0.6428], ["Se", "4i", 0.0028, 0, 0.1918], ["Se", "4i", 0.1184, 0, 0.4648], ["Se", "4i", 0.3354, 0, 0.9365], ["Se", "4i", 0.3397, 0, 0.3209]], "relaxed_in": "r²SCAN+rVV10", "starting_structure": "a calculated one from the Open Quantum Materials Database"}, "values": {"band_gap_eV": 0.76, "gap_type": "indirect", "valence_top_at": "near k = (0.67, 0, −0.34)", "conduction_bottom_at": "zone-boundary point k = (1, 0, 0)", "least_direct_gap_eV": 0.85, "least_direct_gap_at": "zone-boundary point k = (1, 0, −0.5)", "numerical_error_eV": 0.07, "quasiparticle_weight_at_valence_top": 0.76, "quasiparticle_weight_at_conduction_bottom": 0.78, "gap_between_the_same_states_in_r²SCAN_eV": 0.5, "gap_between_the_same_states_with_bare_exchange_eV": 4.6, "band_gap_with_spin_orbit_eV": null}, "ground_state": {"method": "r²SCAN+rVV10", "program": "dft", "energy_above_hull_meV_per_atom": 8, "band_gap_eV": 0.47, "band_gap_with_spin_orbit_eV": 0.0, "magnetic_order": "none"}, "notes_on_the_results": {"notes": ["G₀W₀ starts from r²SCAN without rVV10, whose gap on this structure is 0.50 eV.", "At their nearest, the two edges' k-points lie 0.27 Å⁻¹ apart.", "On 15 k-points, with the screening and the empty bands cut off at 100 eV, G₀W₀'s gap is an unconverged 0.70 eV. Extrapolating the mesh, from 5 and 15 points, changes that by −0.03 eV. Extrapolating the basis, by runs with harder PAW files and cutoffs of up to 260 eV on a coarser mesh, and by a remainder that is fitted to higher cutoffs in small cells, changes it by +0.08 eV. An edge lies between the mesh's points, where the correction is interpolated. The numerical error is about ±0.07 eV, mostly from the basis.", "The gap with spin–orbit coupling isn't given as a value. The coupling leaves r²SCAN with little or no gap. Adding its shifts all the same would leave 0.29 eV, which may be far out.", "The remaining notes are on the crystal's structure and ground state.", "Spin–orbit coupling takes the ground state's density of states at the Fermi level from 0.00 to 0.03 per eV per atom."]}, "run_times": {"this_property": ["G₀W₀@r²SCAN quasiparticle energies with their ground state, 3 runs (14 atoms): from 36 s (5 k-points, 1,006 bands, 100 eV screening cutoff) to 73 s (4 k-points, 1,098 bands, 105 eV screening cutoff) on 4 vCPUs (AMD EPYC), summing to 2.4 min.", "G₀W₀@r²SCAN quasiparticle energies with their ground state, 2 runs (14 atoms): 28 s (15 k-points, 1,006 bands, 100 eV screening cutoff) and 55 s (4 k-points, 2,036 bands, 165 eV screening cutoff) on 16 vCPUs (AMD EPYC).", "G₀W₀@r²SCAN quasiparticle energies with their ground state (14 atoms, 4 k-points, 3,900 bands, 260 eV screening cutoff): 2.2 min on 60 vCPUs (Intel Xeon).", "r²SCAN+rVV10 single point with band energies, 2 runs (14 atoms, 80 k-points, bands at 3 k-points): 10 to 11 s each on 16 vCPUs (AMD EPYC).", "r²SCAN single point (14 atoms, 36 k-points): 12 s on 4 vCPUs (AMD EPYC).", "r²SCAN single point (14 atoms, 135 k-points): 10 s on 16 vCPUs (Intel Xeon).", "r²SCAN single point with band energies, 3 runs (14 atoms, 80 k-points): from 26 s (bands at 10 k-points) to 75 s (bands at 98 k-points) on 4 vCPUs (Intel Xeon), summing to 2.2 min.", "r²SCAN single point with band energies, 2 runs (14 atoms, 80 k-points): 10 s (bands at 20 k-points) and 15 s (bands at 10 k-points) on 16 vCPUs (AMD EPYC).", "r²SCAN+SOC single point with band energies (14 atoms, 40 k-points, with a search for the band edges over many further k-points): 43 s on 16 vCPUs (AMD EPYC).", "r²SCAN single point with band energies (14 atoms, 80 k-points, bands at 2 k-points): 20 s on 4 vCPUs (AMD EPYC).", "Together these used 3.4 vCPU-hours."]}}